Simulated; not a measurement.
{"formula": "CuIr5S8", "space_group": "F-43m", "property": "electric field gradients and quadrupole couplings", "method": {"name": "r²SCAN", "program": "dft", "known_error": "These runs use the DFT code's usual PAW data, as the ground state did."}, "notes": ["The gradients are for atoms at rest. Vzz is the tensor's principal value of largest size. A coupling is the size of eQVzz/h, for the isotope's tabulated quadrupole moment Q (Stone, IAEA, INDC(NDS)-0833, 2021). A site's number counts its element's sites in the structure's order.", "Spin–orbit coupling is left out, which can move the gradients at and beside Ir. In our tests it moved some heavy elements' by next to nothing, and Bi's in Bi₂Se₃ by over half.", "The gradients are those of the magnetic state, whose order, uneven filling of the orbitals or slight distortion can give a site a gradient or an asymmetry that the structure's symmetry forbids. Where it makes a site's atoms differ, the largest is given. An NQR line leaves out the hyperfine field of that order, which would split it.", "The gradient at Ir depends on how its open d shell is filled, which spin–orbit coupling, left out here, can change. In our tests on four salts of Fe with nearly degenerate d orbitals, the splittings were mostly 1.6 to 3 times too large.", "The remaining notes are on the crystal's structure and ground state.", "The magnetic orders were compared without spin–orbit coupling, which is strong on Ir, and can change which is lowest.", "r²SCAN can give a metal moments that are too large, or that the real one lacks, and can choose the wrong order."], "caution": "Some of these results are doubtful; see the notes after them.", "structure": {"cell": {"a": 9.861}, "sites": [["Cu", "4a", 0, 0, 0], ["Ir", "4c", 0.25, 0.25, 0.25], ["Ir", "16e", 0.6262, 0.6262, 0.6262], ["S", "16e", 0.3852, 0.3852, 0.3852], ["S", "16e", 0.8653, 0.8653, 0.8653]], "relaxed_in": "r²SCAN", "starting_structure": "a calculated one from the Alexandria database"}, "values": {"sites": {"Cu": {"Vzz_1e21_V_per_m2": 0.0}, "Ir1": {"Vzz_1e21_V_per_m2": 0.0}, "Ir2": {"Vzz_1e21_V_per_m2": -9.06, "asymmetry": 0.0, "Vzz_axis": "along ⟨111⟩", "isotope": "191Ir", "quadrupole_coupling_size_MHz": 179, "highest_NQR_line_MHz": 89.4}, "S1": {"Vzz_1e21_V_per_m2": 3.81, "asymmetry": 0.0, "isotope": "33S", "quadrupole_coupling_size_MHz": 6.4, "highest_NQR_line_MHz": 3.2}, "S2": {"Vzz_1e21_V_per_m2": -2.16, "asymmetry": 0.0, "isotope": "33S", "quadrupole_coupling_size_MHz": 3.63, "highest_NQR_line_MHz": 1.81}}}, "ground_state": {"method": "r²SCAN", "program": "dft", "energy_above_hull_meV_per_atom": 77, "magnetic_order": "ferromagnetic"}, "notes_on_the_results": {"notes": ["By Löwdin's projections in the DFT code, Ir2's d orbitals hold 7.84 electrons, and dxy + dx²−y² − (dxz + dyz)/2 − dz² is −0.07, with z along the axis of Vzz. These counts move charge from anions to cations, so they compare only between sites with like neighbours, and to about 0.03 electron. A positive imbalance makes Vzz more positive, but uneven p orbitals, which aren't counted, often outweigh it.", "The gradient at Ir2 is less sure than the known error says.", "At S1 and S2, a coarser mesh of k-points may change the gradient by up to a quarter, or by 0.04 × 10²¹ V/m² where it is small.", "The remaining notes are on the crystal's structure and ground state.", "The Ir ions lie on a symmetry axis and, by a rough count from the net moment, may have their d level partly filled. Uniform strains that split it led to no clearly lower state, but no run started from a Jahn–Teller distortion that alternates from ion to ion. So r²SCAN could have missed a gap that needs such a distortion, or an order of the orbitals or charges."]}, "run_times": {"this_property": ["r²SCAN single point with electric field gradients (14 atoms, 9×9×9 k-mesh, spin-polarised): 1.8 min on 4 vCPUs (Intel Xeon).", "r²SCAN single point with electric field gradients on a coarser k-mesh as a check (14 atoms, 7×7×7 k-mesh, spin-polarised): 47 s on 4 vCPUs (Intel Xeon).", "r²SCAN single point (14 atoms, 8×8×8 k-mesh, spin-polarised): 25 s on 16 vCPUs (Intel Xeon).", "Together these used 17 vCPU-minutes."]}}